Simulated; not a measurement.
{"material": "monolayer InSe on Tl(10-10)", "family": "contacts to monolayer semiconductors", "design": {"channel": "InSe", "contact": "Tl", "face": "(10-10)"}, "system": "monolayer InSe on Tl(10-10)", "channel": "InSe", "contact": "Tl", "contact_structure": "hcp", "contact_face": "(10-10)", "method": "One unstrained sheet on a slab of the contact, relaxed in r²SCAN+rVV10 by our DFT code, with 0.1 eV of Gaussian smearing, from a structure that the learned potential PET-MAD had chosen and relaxed. The free sheet's HSE06 band edges, with spin–orbit shifts from r²SCAN in VASP, are placed by the electrostatic potential at the sheet's innermost atoms. The values are the cells' weighted mean.", "check_against_measurements": {"summary": "Against published spectra of 18 monolayers on clean conductors (such as those of Bruix et al.), hole barriers were 0.20 eV off (root mean square, and 0.64 at worst), and the change from one channel to another 0.13 eV off, while three monolayer transistors' electron barriers (Xing et al. and Liu et al.) were 0.16 to 0.63 eV under the calculated ones. The change from one contact to another is much less sure: in those spectra it was 0.23 eV off, no better than predicting no change (0.20), and in devices, mostly of thicker flakes that were calculated as one sheet, it was 0.34 eV off against 0.42, a gain that rests on one laboratory's series, with only 5 of 14 large calculated changes measured at half their size or more. One more measured contact gave no result, as its relaxation didn't settle. A later comparison, with one spectrum each of MoSSe, WSSe, PtTe₂, phosphorene, arsenene and PbI₂ (such as that of Sakano et al.), was worse: their hole barriers were 0.38 eV off (0.73 for phosphorene), and a change of channel 0.41 eV, against 0.73 for predicting none. Beyond those, only the dichalcogenides of Mo and W, PtSe₂, InSe and GaSe were compared. The other properties, the metallic compounds and most of the other contacts weren't.", "properties": {"electron barrier": {"bar": "missed, with an error of 0.23 eV in a change of contact in spectra, against 0.20 for predicting no change, though it met the bar in devices and, over all the spectra, for a change of channel", "least_change_taken_as_resolved": "0.45 eV"}, "hole barrier": {"bar": "missed, with an error of 0.23 eV in a change of contact in spectra, against 0.20 for predicting no change, though it met the bar in devices and, over all the spectra, for a change of channel", "least_change_taken_as_resolved": "0.45 eV"}}, "failed": {"a barrier's change between two contacts, against spectra": "an error in a change of 0.23 eV, against a bar of 0.40 and 0.20 for predicting no change, though it beat that against devices"}}, "limits": "This is an ideal, clean and static contact to an undoped sheet, unlike a metal that is evaporated straight onto one. The free sheet's edges are moved rigidly, which leaves out the contact's screening of the gap and the mixing of their states. Barriers read from transistors can be far lower. Only pure Fe, Co and Ni have spin, and no charge density wave is looked for, though a contact's free top layer can relax into one. The sheet can shift one thin slab's work function by up to about 0.3 eV.", "definitions": "The electron barrier is the sheet's conduction edge less the Fermi level, and the hole barrier the Fermi level less its valence edge. The spacing is between the two facing planes of atoms. The work of separation parts the two without letting either relax.", "free_sheet": {"structure": "GaSe type", "lattice_A": [4.007, 4.007], "ionisation_energy_eV": 6.473, "electron_affinity_eV": 4.061}, "values": {"electron_barrier_eV": 0.085, "hole_barrier_eV": 2.327, "work_function_of_slab_underside_eV": 3.677, "vacuum_level_change_on_adding_sheet_eV": 0.525, "rigid_work_of_separation_J_per_m2": 0.365, "spacing_between_outer_planes_A": 2.866}, "cells": [{"contact_thickness": "6 planes", "contact_strains": [0.0093, -0.0107], "area_A2": 152.96, "weight": 0.5, "values": {"electron_barrier_eV": 0.133, "hole_barrier_eV": 2.279, "work_function_of_slab_underside_eV": 3.749, "vacuum_level_change_on_adding_sheet_eV": 0.496, "rigid_work_of_separation_J_per_m2": 0.352, "spacing_between_outer_planes_A": 2.868}, "largest_force_eV_per_A": 0.039, "structure_from_learned_potential": {"cell_A": [[0.0, 6.941, 0.0], [-22.039, -3.47, 0.0], [0.0, 0.0, 29.042]], "symbols": ["In", "In", "Se", "Se", "In", "In", "Se", "Se", "In", "In", "Se", "Se", "In", "In", "Se", "Se", "In", "In", "Se", "Se", "In", "In", "Se", "Se", "In", "In", "Se", "Se", "In", "In", "Se", "Se", "In", "In", "Se", "Se", "In", "In", "Se", "Se", "In", "In", "Se", "Se", "Tl", "Tl", "Tl", "Tl", "Tl", "Tl", "Tl", "Tl", "Tl", "Tl", "Tl", "Tl", "Tl", "Tl", "Tl", "Tl", "Tl", "Tl", "Tl", "Tl", "Tl", "Tl", "Tl", "Tl", "Tl", "Tl", "Tl", "Tl", "Tl", "Tl", "Tl", "Tl", "Tl", "Tl", "Tl", "Tl", "Tl", "Tl", "Tl", "Tl", "Tl", "Tl", "Tl", "Tl", "Tl", "Tl", "Tl", "Tl"], "positions_A": [[-32.01, 2.727, 20.738], [-31.991, 2.7, 17.93], [-32.021, 5.044, 22.009], [-32.019, 5.029, 16.622], [-28.015, 2.722, 20.746], [-28.016, 2.683, 17.939], [-28.011, 5.047, 22.003], [-28.004, 5.034, 16.665], [-30.02, 6.216, 20.743], [-30.026, 6.217, 17.934], [-30.016, 8.518, 22.038], [-30.007, 8.501, 16.566], [-24.015, 2.742, 20.75], [-24.028, 2.742, 17.942], [-24.004, 5.047, 22.041], [-24.0, 5.031, 16.578], [-25.995, 6.207, 20.746], [-25.972, 6.199, 17.939], [-26.01, 8.516, 22.032], [-26.003, 8.504, 16.596], [-19.987, 2.743, 20.751], [-19.97, 2.743, 17.942], [-19.998, 5.047, 22.042], [-19.997, 5.031, 16.579], [-22.001, 6.189, 20.749], [-21.998, 6.146, 17.941], [-22.001, 8.516, 22.004], [-21.998, 8.504, 16.68], [-15.987, 2.721, 20.746], [-15.98, 2.683, 17.939], [-15.991, 5.046, 22.002], [-15.993, 5.034, 16.664], [-18.008, 6.207, 20.746], [-18.025, 6.196, 17.94], [-17.992, 8.516, 22.032], [-17.995, 8.502, 16.597], [-11.993, 2.728, 20.739], [-12.006, 2.697, 17.931], [-11.98, 5.044, 22.01], [-11.979, 5.028, 16.625], [-13.982, 6.216, 20.745], [-13.973, 6.216, 17.936], [-13.986, 8.518, 22.04], [-13.99, 8.5, 16.566], [0.003, 0.024, 13.764], [-5.484, -0.003, 13.71], [-11.045, 0.001, 13.735], [-16.5, 0.02, 13.745], [0.01, 3.464, 13.699], [-5.53, 3.491, 13.75], [-10.98, 3.471, 13.727], [-16.537, 3.467, 13.715], [-2.724, 5.212, 13.008], [-8.271, 5.233, 13.03], [-13.776, -1.743, 12.991], [-19.25, -1.718, 13.029], [-2.774, 1.758, 13.026], [-8.247, 1.726, 12.992], [-13.751, 1.76, 13.029], [-19.3, 1.745, 13.005], [0.0, 5.205, 10.698], [-5.51, 5.205, 10.698], [-11.02, 5.205, 10.698], [-16.529, -1.735, 10.698], [0.0, 1.735, 10.698], [-5.51, 1.735, 10.698], [-11.02, 1.735, 10.698], [-16.529, 1.735, 10.698], [-2.755, 3.47, 10.031], [-8.265, 3.47, 10.031], [-13.774, 3.47, 10.031], [-19.284, 3.47, 10.031], [-2.755, 0.0, 10.031], [-8.265, 0.0, 10.031], [-13.774, 0.0, 10.031], [-19.284, 0.0, 10.031], [0.0, 3.47, 7.753], [-5.51, 3.47, 7.753], [-11.02, 3.47, 7.753], [-16.529, 3.47, 7.753], [0.0, 6.941, 7.753], [-5.51, 0.0, 7.753], [-11.02, 0.0, 7.753], [-16.529, 0.0, 7.753], [-2.755, 1.735, 7.0], [-8.265, 1.735, 7.0], [-13.774, 1.735, 7.0], [-19.284, 1.735, 7.0], [-2.755, 5.205, 7.0], [-8.265, 5.205, 7.0], [-13.774, -1.735, 7.0], [-19.284, -1.735, 7.0]]}, "structure_after_dft": {"cell_A": [[0.0, 6.941, 0.0], [-22.039, -3.47, 0.0], [0.0, 0.0, 29.042]], "symbols": ["In", "In", "Se", "Se", "In", "In", "Se", "Se", "In", "In", "Se", "Se", "In", "In", "Se", "Se", "In", "In", "Se", "Se", "In", "In", "Se", "Se", "In", "In", "Se", "Se", "In", "In", "Se", "Se", "In", "In", "Se", "Se", "In", "In", "Se", "Se", "In", "In", "Se", "Se", "Tl", "Tl", "Tl", "Tl", "Tl", "Tl", "Tl", "Tl", "Tl", "Tl", "Tl", "Tl", "Tl", "Tl", "Tl", "Tl", "Tl", "Tl", "Tl", "Tl", "Tl", "Tl", "Tl", "Tl", "Tl", "Tl", "Tl", "Tl", "Tl", "Tl", "Tl", "Tl", "Tl", "Tl", "Tl", "Tl", "Tl", "Tl", "Tl", "Tl", "Tl", "Tl", "Tl", "Tl", "Tl", "Tl", "Tl", "Tl"], "positions_A": [[-32.008, 2.723, 20.781], [-31.991, 2.731, 17.991], [-32.025, 5.042, 22.044], [-32.014, 5.064, 16.722], [-28.022, 2.704, 20.779], [-28.027, 2.707, 17.988], [-28.012, 5.038, 22.018], [-28.02, 5.062, 16.765], [-30.025, 6.231, 20.797], [-30.03, 6.258, 18.014], [-30.019, 8.528, 22.094], [-30.018, 8.526, 16.638], [-24.023, 2.752, 20.789], [-24.038, 2.773, 18.004], [-24.009, 5.053, 22.081], [-24.008, 5.057, 16.651], [-25.994, 6.21, 20.781], [-25.976, 6.225, 17.993], [-26.012, 8.517, 22.065], [-26.006, 8.53, 16.677], [-19.988, 2.754, 20.789], [-19.972, 2.775, 18.005], [-20.0, 5.053, 22.084], [-20.0, 5.056, 16.647], [-22.004, 6.168, 20.78], [-22.002, 6.169, 17.989], [-22.005, 8.507, 22.01], [-22.004, 8.531, 16.78], [-15.986, 2.706, 20.779], [-15.977, 2.708, 17.988], [-15.997, 5.038, 22.021], [-15.986, 5.06, 16.76], [-18.014, 6.207, 20.781], [-18.031, 6.22, 17.992], [-17.997, 8.516, 22.061], [-18.001, 8.53, 16.684], [-12.0, 2.719, 20.781], [-12.013, 2.726, 17.991], [-11.984, 5.042, 22.039], [-11.992, 5.063, 16.731], [-13.986, 6.231, 20.797], [-13.981, 6.257, 18.014], [-13.99, 8.528, 22.095], [-13.989, 8.525, 16.637], [-0.002, 0.007, 13.871], [-5.486, -0.029, 13.803], [-11.059, -0.015, 13.83], [-16.498, -0.002, 13.855], [0.0, 3.441, 13.798], [-5.544, 3.468, 13.861], [-10.982, 3.452, 13.828], [-16.554, 3.446, 13.804], [-2.738, 5.197, 12.891], [-8.278, 5.219, 12.905], [-13.78, -1.754, 12.881], [-19.266, -1.728, 12.902], [-2.777, 1.743, 12.901], [-8.257, 1.715, 12.882], [-13.768, 1.75, 12.905], [-19.304, 1.73, 12.89], [0.0, 5.205, 10.832], [-5.51, 5.205, 10.832], [-11.02, 5.205, 10.832], [-16.529, -1.735, 10.832], [0.0, 1.735, 10.832], [-5.51, 1.735, 10.832], [-11.02, 1.735, 10.832], [-16.529, 1.735, 10.832], [-2.755, 3.47, 9.793], [-8.265, 3.47, 9.793], [-13.774, 3.47, 9.793], [-19.284, 3.47, 9.793], [-2.755, 0.0, 9.793], [-8.265, 0.0, 9.793], [-13.774, 0.0, 9.793], [-19.284, 0.0, 9.793], [0.0, 3.47, 7.752], [-5.51, 3.47, 7.752], [-11.02, 3.47, 7.752], [-16.529, 3.47, 7.752], [0.0, 6.941, 7.752], [-5.51, 0.0, 7.752], [-11.02, 0.0, 7.752], [-16.529, 0.0, 7.752], [-2.755, 1.735, 6.799], [-8.265, 1.735, 6.799], [-13.774, 1.735, 6.799], [-19.284, 1.735, 6.799], [-2.755, 5.205, 6.799], [-8.265, 5.205, 6.799], [-13.774, -1.735, 6.799], [-19.284, -1.735, 6.799]]}}, {"contact_thickness": "8 planes", "contact_strains": [0.0093, -0.0107], "area_A2": 152.96, "weight": 0.5, "values": {"electron_barrier_eV": 0.038, "hole_barrier_eV": 2.374, "work_function_of_slab_underside_eV": 3.606, "vacuum_level_change_on_adding_sheet_eV": 0.554, "rigid_work_of_separation_J_per_m2": 0.377, "spacing_between_outer_planes_A": 2.864}, "largest_force_eV_per_A": 0.011, "structure_from_learned_potential": {"cell_A": [[0.0, 6.941, 0.0], [-22.039, -3.47, 0.0], [0.0, 0.0, 32.192]], "symbols": ["In", "In", "Se", "Se", "In", "In", "Se", "Se", "In", "In", "Se", "Se", "In", "In", "Se", "Se", "In", "In", "Se", "Se", "In", "In", "Se", "Se", "In", "In", "Se", "Se", "In", "In", "Se", "Se", "In", "In", "Se", "Se", "In", "In", "Se", "Se", "In", "In", "Se", "Se", "Tl", "Tl", "Tl", "Tl", "Tl", "Tl", "Tl", "Tl", "Tl", "Tl", "Tl", "Tl", "Tl", "Tl", "Tl", "Tl", "Tl", "Tl", "Tl", "Tl", "Tl", "Tl", "Tl", "Tl", "Tl", "Tl", "Tl", "Tl", "Tl", "Tl", "Tl", "Tl", "Tl", "Tl", "Tl", "Tl", "Tl", "Tl", "Tl", "Tl", "Tl", "Tl", "Tl", "Tl", "Tl", "Tl", "Tl", "Tl", "Tl", "Tl", "Tl", "Tl", "Tl", "Tl", "Tl", "Tl", "Tl", "Tl", "Tl", "Tl", "Tl", "Tl", "Tl", "Tl"], "positions_A": [[-28.603, 2.75, 23.896], [-28.616, 2.711, 21.086], [-28.595, 5.067, 25.167], [-28.59, 5.04, 19.775], [-24.594, 2.768, 23.897], [-24.598, 2.764, 21.088], [-24.589, 5.07, 25.192], [-24.582, 5.046, 19.712], [-26.584, 6.221, 23.896], [-26.564, 6.182, 21.086], [-26.593, 8.537, 25.168], [-26.588, 8.512, 19.777], [-20.569, 2.762, 23.9], [-20.544, 2.744, 21.09], [-20.581, 5.071, 25.186], [-20.572, 5.049, 19.742], [-22.587, 6.212, 23.898], [-22.589, 6.165, 21.089], [-22.585, 8.538, 25.153], [-22.578, 8.518, 19.82], [-16.574, 2.741, 23.896], [-16.571, 2.689, 21.086], [-16.575, 5.068, 25.148], [-16.57, 5.05, 19.833], [-18.589, 6.238, 23.9], [-18.6, 6.233, 21.09], [-18.576, 8.542, 25.191], [-18.576, 8.52, 19.72], [-12.58, 2.762, 23.899], [-12.597, 2.745, 21.09], [-12.567, 5.071, 25.185], [-12.569, 5.048, 19.739], [-14.56, 6.238, 23.9], [-14.539, 6.232, 21.09], [-14.572, 8.542, 25.191], [-14.565, 8.52, 19.721], [-8.555, 2.768, 23.896], [-8.54, 2.764, 21.087], [-8.56, 5.07, 25.192], [-8.558, 5.046, 19.712], [-10.561, 6.213, 23.897], [-10.552, 6.164, 21.088], [-10.564, 8.538, 25.152], [-10.562, 8.519, 19.821], [-0.057, 0.019, 16.934], [-5.496, 0.005, 16.907], [-11.057, -0.001, 16.889], [-16.558, 0.022, 16.954], [-0.002, 3.469, 16.889], [-5.569, 3.474, 16.909], [-11.014, 3.492, 16.929], [-16.55, 3.462, 16.876], [-2.768, 5.195, 16.129], [-8.268, 5.238, 16.19], [-13.814, -1.732, 16.156], [-19.288, -1.737, 16.153], [-2.787, 1.767, 16.19], [-8.294, 1.729, 16.13], [-13.773, 1.748, 16.185], [-19.326, 1.754, 16.184], [0.0, 5.205, 13.895], [-5.51, 5.205, 13.895], [-11.02, 5.205, 13.895], [-16.529, -1.735, 13.895], [0.0, 1.735, 13.895], [-5.51, 1.735, 13.895], [-11.02, 1.735, 13.895], [-16.529, 1.735, 13.895], [-2.755, 3.47, 13.081], [-8.265, 3.47, 13.081], [-13.774, 3.47, 13.081], [-19.284, 3.47, 13.081], [-2.755, 0.0, 13.081], [-8.265, 0.0, 13.081], [-13.774, 0.0, 13.081], [-19.284, 0.0, 13.081], [0.0, 3.47, 10.933], [-5.51, 3.47, 10.933], [-11.02, 3.47, 10.933], [-16.529, 3.47, 10.933], [0.0, 6.941, 10.933], [-5.51, 0.0, 10.933], [-11.02, 0.0, 10.933], [-16.529, 0.0, 10.933], [-2.755, 1.735, 10.066], [-8.265, 1.735, 10.066], [-13.774, 1.735, 10.066], [-19.284, 1.735, 10.066], [-2.755, 5.205, 10.066], [-8.265, 5.205, 10.066], [-13.774, -1.735, 10.066], [-19.284, -1.735, 10.066], [0.0, 1.735, 7.913], [-5.51, 1.735, 7.913], [-11.02, 1.735, 7.913], [-16.529, 1.735, 7.913], [0.0, 5.205, 7.913], [-5.51, 5.205, 7.913], [-11.02, 5.205, 7.913], [-16.529, -1.735, 7.913], [-2.755, 0.0, 7.0], [-8.265, 0.0, 7.0], [-13.774, 0.0, 7.0], [-19.284, 0.0, 7.0], [-2.755, 3.47, 7.0], [-8.265, 3.47, 7.0], [-13.774, 3.47, 7.0], [-19.284, 3.47, 7.0]]}, "structure_after_dft": {"cell_A": [[0.0, 6.941, 0.0], [-22.039, -3.47, 0.0], [0.0, 0.0, 32.192]], "symbols": ["In", "In", "Se", "Se", "In", "In", "Se", "Se", "In", "In", "Se", "Se", "In", "In", "Se", "Se", "In", "In", "Se", "Se", "In", "In", "Se", "Se", "In", "In", "Se", "Se", "In", "In", "Se", "Se", "In", "In", "Se", "Se", "In", "In", "Se", "Se", "In", "In", "Se", "Se", "Tl", "Tl", "Tl", "Tl", "Tl", "Tl", "Tl", "Tl", "Tl", "Tl", "Tl", "Tl", "Tl", "Tl", "Tl", "Tl", "Tl", "Tl", "Tl", "Tl", "Tl", "Tl", "Tl", "Tl", "Tl", "Tl", "Tl", "Tl", "Tl", "Tl", "Tl", "Tl", "Tl", "Tl", "Tl", "Tl", "Tl", "Tl", "Tl", "Tl", "Tl", "Tl", "Tl", "Tl", "Tl", "Tl", "Tl", "Tl", "Tl", "Tl", "Tl", "Tl", "Tl", "Tl", "Tl", "Tl", "Tl", "Tl", "Tl", "Tl", "Tl", "Tl", "Tl", "Tl"], "positions_A": [[-28.608, 2.745, 23.832], [-28.619, 2.749, 21.038], [-28.593, 5.063, 25.098], [-28.601, 5.077, 19.752], [-24.593, 2.778, 23.844], [-24.597, 2.8, 21.056], [-24.588, 5.076, 25.14], [-24.588, 5.074, 19.682], [-26.581, 6.212, 23.832], [-26.57, 6.215, 21.038], [-26.594, 8.533, 25.094], [-26.586, 8.548, 19.76], [-20.565, 2.758, 23.833], [-20.549, 2.767, 21.041], [-20.581, 5.066, 25.115], [-20.576, 5.074, 19.718], [-22.59, 6.199, 23.83], [-22.595, 6.198, 21.035], [-22.582, 8.53, 25.076], [-22.589, 8.548, 19.79], [-16.574, 2.722, 23.828], [-16.574, 2.718, 21.033], [-16.573, 5.058, 25.063], [-16.574, 5.078, 19.808], [-18.591, 6.242, 23.838], [-18.605, 6.26, 21.048], [-18.577, 8.543, 25.132], [-18.58, 8.544, 19.688], [-12.583, 2.76, 23.833], [-12.599, 2.771, 21.041], [-12.566, 5.067, 25.117], [-12.571, 5.074, 19.712], [-14.555, 6.241, 23.837], [-14.541, 6.257, 21.047], [-14.57, 8.542, 25.13], [-14.567, 8.544, 19.69], [-8.553, 2.777, 23.843], [-8.546, 2.799, 21.055], [-8.56, 5.076, 25.139], [-8.558, 5.074, 19.682], [-10.559, 6.197, 23.83], [-10.554, 6.196, 21.034], [-10.566, 8.53, 25.072], [-10.559, 8.549, 19.795], [-0.02, 0.001, 16.886], [-5.489, -0.009, 16.869], [-11.033, -0.019, 16.854], [-16.534, 0.008, 16.897], [0.013, 3.453, 16.855], [-5.532, 3.459, 16.866], [-11.005, 3.473, 16.888], [-16.53, 3.45, 16.849], [-2.751, 5.189, 16.075], [-8.256, 5.204, 16.096], [-13.792, -1.743, 16.083], [-19.272, -1.745, 16.081], [-2.762, 1.738, 16.097], [-8.273, 1.717, 16.077], [-13.759, 1.732, 16.091], [-19.302, 1.734, 16.092], [0.0, 5.205, 13.918], [-5.51, 5.205, 13.918], [-11.02, 5.205, 13.918], [-16.529, -1.735, 13.918], [0.0, 1.735, 13.918], [-5.51, 1.735, 13.918], [-11.02, 1.735, 13.918], [-16.529, 1.735, 13.918], [-2.755, 3.47, 13.061], [-8.265, 3.47, 13.061], [-13.774, 3.47, 13.061], [-19.284, 3.47, 13.061], [-2.755, 0.0, 13.061], [-8.265, 0.0, 13.061], [-13.774, 0.0, 13.061], [-19.284, 0.0, 13.061], [0.0, 3.47, 10.997], [-5.51, 3.47, 10.997], [-11.02, 3.47, 10.997], [-16.529, 3.47, 10.997], [0.0, 6.941, 10.997], [-5.51, 0.0, 10.997], [-11.02, 0.0, 10.997], [-16.529, 0.0, 10.997], [-2.755, 1.735, 10.119], [-8.265, 1.735, 10.119], [-13.774, 1.735, 10.119], [-19.284, 1.735, 10.119], [-2.755, 5.205, 10.119], [-8.265, 5.205, 10.119], [-13.774, -1.735, 10.119], [-19.284, -1.735, 10.119], [0.0, 1.735, 8.021], [-5.51, 1.735, 8.021], [-11.02, 1.735, 8.021], [-16.529, 1.735, 8.021], [0.0, 5.205, 8.021], [-5.51, 5.205, 8.021], [-11.02, 5.205, 8.021], [-16.529, -1.735, 8.021], [-2.755, 0.0, 7.145], [-8.265, 0.0, 7.145], [-13.774, 0.0, 7.145], [-19.284, 0.0, 7.145], [-2.755, 3.47, 7.145], [-8.265, 3.47, 7.145], [-13.774, 3.47, 7.145], [-19.284, 3.47, 7.145]]}}], "notes_on_the_results": {"notes": ["in the slab's own method the sheet's conduction edge lies at −0.06 eV from the Fermi level, so with 0.1 eV of smearing electrons enter that band and hold the Fermi level there; the electron barrier uses HSE06's edge with its spin–orbit shift, which lies at +0.15 eV from that one"]}, "run_times": ["starting structure from the learned potential PET-MAD, 2 runs (92 to 108 atoms): 50 to 76 s each on 16 vCPUs (AMD EPYC).", "r²SCAN+rVV10 relaxation in our DFT code (92 atoms): 1,832 s on 16 vCPUs (AMD EPYC).", "r²SCAN+rVV10 single point in our DFT code, 2 runs (92 to 108 atoms): 157 to 336 s each on 60 vCPUs (AMD EPYC).", "r²SCAN+rVV10 single points on the whole and its two parts in our DFT code (92 atoms): 435 s on 16 vCPUs (AMD EPYC).", "r²SCAN+rVV10 relaxation in our DFT code (108 atoms): 871 s on 60 vCPUs (AMD EPYC).", "r²SCAN+rVV10 single points on the whole and its two parts in our DFT code (108 atoms): 220 s on 60 vCPUs (AMD EPYC)."]}